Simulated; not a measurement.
{"formula": "Li2Tl", "space_group": "Cmcm", "property": "vacancy", "of": {"defect": "Li vacancy", "site": ["Li", "4c", 0, 0.0835, 0.25], "charge": 0}, "method": {"name": "r²SCAN supercell, relaxed in a fixed cell", "program": "dft", "known_error": "In 25 pure metals the vacancy's energy was 0.3 eV from the measured one on average and up to 1.1 eV off; no alloy or metallic compound was checked, and of magnetic compounds only two oxides, whose O vacancies were 0.3 and 0.9 eV too high."}, "notes": ["It is in a supercell of 48 atoms that repeats every 9.6 Å.", "Its cell was run without spin, so no moment was looked for.", "In the compound the chemical potential of Li is at most its element's, and wherever it is lower, the vacancy costs less by as much.", "An element's sites are numbered in the order in which the structure lists them.", "The values leave out spin–orbit coupling."], "caution": "The crystal's structure or ground state is in some doubt; see the notes after the results.", "structure": {"cell": {"a": 4.724, "b": 10.07, "c": 4.78}, "sites": [["Li", "4c", 0, 0.0835, 0.25], ["Li", "4c", 0, 0.7424, 0.25], ["Tl", "4c", 0, 0.405, 0.25]], "relaxed_in": "r²SCAN", "starting_structure": "a calculated one from the Materials Project"}, "values": {"formation_energy_with_its_atom_put_in_its_element_eV": 0.82, "the_same_with_no_atom_moved_eV": 1.02, "element_as": "bcc Li (space group Im-3m)", "change_of_net_moment_muB": null}, "ground_state": {"method": "r²SCAN", "program": "dft", "energy_above_hull_meV_per_atom": 0, "magnetic_order": "none"}, "notes_on_the_results": {"notes": ["Of the sites that DFT relaxed, the cheapest is Li1.", "Relaxing moves the nearest atoms: 6 Li by 0.11 to 0.48 Å inwards; 7 Tl by between 0.04 Å inwards and 0.10 Å outwards.", "One Li lies 7.3 Å away, about as far as the supercell reaches, yet its bond to one Li, which is 5.9 Å from the defect, goes from 2.85 to 2.96 Å. So the distortion may be that of the defect and its copies together, and a lone one's may differ. A learned potential (PET-OMat) gave DFT its first guesses, and found no other low minimum by pushing the atoms around this vacancy. From the undistorted crystal, DFT reached the same energy. Also relaxed: Li2, 0.06 eV higher (its largest move is Li's 0.32 Å).", "The remaining notes are on the crystal's structure and ground state.", "Learned potentials relaxed some other structures of this formula and put them higher, and DFT didn't calculate them, so one may still be lower."]}, "run_times": {"this_property": ["The learned potential PET-OMat, relaxations of a supercell with a vacancy (47 atoms, 2 defect positions): 35 s on 16 vCPUs (AMD EPYC).", "r²SCAN relaxation in a fixed cell, 5 runs (3×3×3 k-mesh): from 19 s (47 atoms, 4 steps) to 26 s (47 atoms, 6 steps) on 16 vCPUs (AMD EPYC), summing to 1.8 min.", "r²SCAN single point, 5 runs: from 11 s (47 atoms, 3×3×3 k-mesh) to 61 s (47 atoms, 144 k-points) on 16 vCPUs (AMD EPYC), summing to 2.2 min.", "r²SCAN single point (6 atoms, 216 k-points): 10 s on 4 vCPUs (AMD EPYC).", "Together these used 75 vCPU-minutes.", "Its runs, timed or not, include those on the perfect crystal, but not any shared ones behind its element's energy."]}}